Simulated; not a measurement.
{"series": "Guests as interstitials at the Σ5 (310)[001] symmetric tilt boundary of CoSi2 (fluorite)", "what_changes": "the guest", "about": "These values are gathered from the members' own records, and the series may have further members that aren't given here. A pair of members is compared in the methods that have both. The methods disagree on it if two put it in opposite orders, each by more than any stated margin, and it's otherwise too close to tell if one is within that margin. Signs are counted likewise. A percentage is null where the mean size is within the margin. Agreement between methods doesn't show that they're right.", "quantities": [{"quantity": "segregation energy, in eV: the guest's lowest form at the boundary less its lowest in the bulk, so negative where it's bound", "methods_and_checks": [{"for": ["H as an interstitial", "B as an interstitial", "C as an interstitial", "O as an interstitial"], "about": "r²SCAN relaxations, from a learned potential's search, with the other methods as single points on those structures, scaled to their own lattices. They're at 0 K, with one guest in a small periodic cell. A guest is kept to its named sort of site, in the bulk too, though it may prefer another. In our tests on 6 cases in conducting compounds, twice the area moved the lowest segregation energy by 0.03 eV on average (3% of the mean size, and at most 0.05 eV), and the change in the work of separation by 0.02 eV on average (2% of the mean size, and at most 0.03 eV). Harder searches on other potentials found a form over 0.05 eV lower, in the bulk or at the boundary, in 1 of 20 random cases, and on the faces in 1 of 20. The wider cells were of NiAl, RuAl and TiN, the searches were in those, ZrN and TaN, and neither had a silicide or an antisite. An added guest in a conducting compound has many forms. Too few measurements could be compared to pass or fail our segregation energies in conducting compounds. Against the only one, a loosely measured free energy in NiAl, r²SCAN bound the guest too strongly, by 438% of the measured size."}, {"for": ["F as an interstitial"], "about": "r²SCAN relaxations, from a learned potential's search, with the other methods as single points on those structures, scaled to their own lattices. They're at 0 K, with one guest in a small periodic cell. A guest is kept to its named sort of site, in the bulk too, though it may prefer another. In our tests on 6 cases in conducting compounds, twice the area moved the lowest segregation energy by 0.03 eV on average (3% of the mean size, and at most 0.05 eV), and the change in the work of separation by 0.02 eV on average (2% of the mean size, and at most 0.03 eV). Harder searches on other potentials found a form over 0.05 eV lower, in the bulk or at the boundary, in 1 of 20 random cases, and on the faces in 1 of 20. The wider cells were of NiAl, RuAl and TiN, the searches were in those, ZrN and TaN, and neither had a silicide or an antisite. An added guest in a conducting compound has many forms. The perfect crystal's energy, from which a segregation energy counts, is corrected to a cell of 324 sites, by r²SCAN's change there, in every method. Too few measurements could be compared to pass or fail our segregation energies in conducting compounds. Against the only one, a loosely measured free energy in NiAl, r²SCAN bound the guest too strongly, by 438% of the measured size."}], "members": [{"member": "H as an interstitial", "r²SCAN": -0.84, "PBEsol": -0.76}, {"member": "B as an interstitial", "note": "In a form that counts in the perfect crystal, the pushed Co atom lies 4.7 Å from the guest. So they're nearly two separate defects, which in our tests of CoSi2 gained nothing by parting further.", "r²SCAN": -1.08, "PBEsol": -0.88}, {"member": "C as an interstitial", "note": "In a form that counts in the perfect crystal, the pushed Co atom lies 4.7 Å from the guest. So they're nearly two separate defects, which in our tests of CoSi2 gained nothing by parting further."}, {"member": "O as an interstitial", "r²SCAN": -1.5, "PBEsol": -1.48, "RPBE": -1.46}, {"member": "F as an interstitial", "r²SCAN": -1.48, "PBEsol": -1.29, "RPBE": -1.36}]}, {"quantity": "change in the ideal work of separation, in eV for each guest, when the boundary is parted into two free faces, with the guest in its lowest form on or just under either face", "methods_and_checks": ["r²SCAN relaxations, from a learned potential's search, with the other methods as single points on those structures, scaled to their own lattices. They're at 0 K, with one guest in a small periodic cell. A guest is kept to its named sort of site, in the bulk too, though it may prefer another. In our tests on 6 cases in conducting compounds, twice the area moved the lowest segregation energy by 0.03 eV on average (3% of the mean size, and at most 0.05 eV), and the change in the work of separation by 0.02 eV on average (2% of the mean size, and at most 0.03 eV). Harder searches on other potentials found a form over 0.05 eV lower, in the bulk or at the boundary, in 1 of 20 random cases, and on the faces in 1 of 20. The wider cells were of NiAl, RuAl and TiN, the searches were in those, ZrN and TaN, and neither had a silicide or an antisite. An added guest in a conducting compound has many forms. Too few measurements could be compared to pass or fail our changes to cohesion in conducting compounds. r²SCAN had the right sign for 0 of 2 guests that mechanical tests find to strengthen NiAl's boundaries, or for 2 of 2 with the guest left where the cut finds it. No other compound was checked."], "members": [{"member": "H as an interstitial", "note": "Relaxed again without the guest, the host of the lowest form on the faces ends in another form, 0.51 eV below the clean parted cell in r²SCAN. The guest's energies there count from that host. If it takes that form only once the guest has gone, they're too high by as much. In r²SCAN and RPBE, on the faces, the cell without the guest is magnetic, which may be an artefact. So its faces are metastable, and the value of a guest that disturbs them is unsure by up to about 0.6 eV. ", "r²SCAN": -0.94, "PBEsol": -0.73, "RPBE": -0.87}, {"member": "B as an interstitial", "note": "In a form that counts in the perfect crystal, the pushed Co atom lies 4.7 Å from the guest. So they're nearly two separate defects, which in our tests of CoSi2 gained nothing by parting further. A form that counts on the faces moves three or more of the host's atoms by over 0.6 Å in this narrow cell, so its energy may depend on the coverage. In r²SCAN and RPBE, on the faces, the cell without the guest is magnetic, which may be an artefact. So its faces are metastable, and the value of a guest that disturbs them is unsure by up to about 0.6 eV. ", "r²SCAN": -0.01, "PBEsol": -0.04, "RPBE": -0.14}, {"member": "C as an interstitial", "note": "In a form that counts in the perfect crystal, the pushed Co atom lies 4.7 Å from the guest. So they're nearly two separate defects, which in our tests of CoSi2 gained nothing by parting further. A form that counts on the faces moves three or more of the host's atoms by over 0.6 Å in this narrow cell, so its energy may depend on the coverage. In r²SCAN and RPBE, on the faces, the cell without the guest is magnetic, which may be an artefact. So its faces are metastable, and the value of a guest that disturbs them is unsure by up to about 0.6 eV. "}, {"member": "O as an interstitial", "note": "In a form that counts on the faces, the pushed Si atom lies 4.5 Å from the guest. So they're nearly two separate defects, which may gain more by parting further than was allowed. In r²SCAN and RPBE, on the faces, the cell without the guest is magnetic, which may be an artefact. So its faces are metastable, and the value of a guest that disturbs them is unsure by up to about 0.6 eV. ", "r²SCAN": -1.73, "PBEsol": -2.0, "RPBE": -1.94}, {"member": "F as an interstitial", "note": "Relaxed again without the guest, the host of the form that the cut leaves ends in another form, 0.12 eV below the clean parted cell in r²SCAN. The guest's energies there count from that host. If it takes that form only once the guest has gone, they're too high by as much. In r²SCAN and RPBE, on the faces, the cell without the guest is magnetic, which may be an artefact. So its faces are metastable, and the value of a guest that disturbs them is unsure by up to about 0.6 eV. ", "r²SCAN": -2.28, "PBEsol": -2.34, "RPBE": -2.3}]}]}